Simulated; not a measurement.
{"guest": "C", "face": "CoSi(100)", "about": "C on the face and between the atoms under it. That bears on whether it gathers at the face of a growing film of CoSi, or is buried in it. The face was cut from the crystal with a = 4.42 Å, with Co and Si outermost. In r²SCAN+rVV10 a thinner clean slab has a lower magnetic state, which isn't used.", "coverage": "1 C atom in the cell, or 1.3 on each nm²", "method": "Plane-wave PAW DFT in VASP 6.6.1, with its usual datasets at 450 eV. rev-vdW-DF2 made the structures, from the proposals of the learned potential PET-MAD. RPBE, BEEF-vdW and r²SCAN+rVV10 are single points on those, with all lengths scaled to each one's own lattice. The face is an ideal one, in a small cell with no other defect, and energies are electronic unless they say otherwise. The slab is Co40Si40, 9.7 Å thick with its lowest 24 atoms held, in a cell of 0.78 nm² by 23.3 Å. Its k-mesh is 3×3 for structures and 4×4 shifted for energies, which are extrapolated from a Gaussian smearing of 0.2 eV, and have a dipole correction. The slab's runs have no spin, and each state was tested for a magnet from one start in rev-vdW-DF2. Against rev-vdW-DF2's, lengths are +0.9% in RPBE, +0.3% in BEEF-vdW, -0.9% in r²SCAN+rVV10. A depth is measured from the surface that a ball of radius 4 Å traces as it rolls over the film's nuclei. An atom is on the face where that is negative, shallow down to 2.15 Å, and deep from there to 4.3 Å.", "search": "PET-MAD relaxed 224 starts of the atom, on the face and under it, and found 36 minima that leave the other atoms on their sites. DFT relaxed the lowest few of each zone. A zone's state is the lowest that ended there. Any structure in which whole planes of the film had slid was set aside, even if lower, since these values are for the unfaulted film. PET-MAD then tried 96 bands between near minima, and 48 pushes of the atom. A top is the highest saddle that DFT converged on the lowest route that was found between two states, and was followed down on both sides. A route may begin at any site on the face whose depth is less than −0.8 Å, since moves along the face are taken to be easier. A lower state or route may exist, and a hop this near the face needn't have the bulk's barrier. Last, as a test, each buried state with a film atom over 0.6 Å off its clean site was shaken at random, by about 0.08 Å an atom, and relaxed again. One such shake can miss an unstable state.", "known_errors": ["Our check against measurements, mostly quoted ones, had only lone atoms in pure metals, with no halogen and only two on a lattice site. It added the interstitials' zero-point energies. For the deepest H's energy against the enthalpy of solution in the bulk, in 14 cases (H), rev-vdW-DF2 was off by a mean 0.11 eV (24% of their mean size), and by 21% in the changes between them, which met our mark. The first figure is 42% in RPBE, 52% in BEEF-vdW and 23% in r²SCAN+rVV10. For the face's state against the deepest, beside the enthalpy of segregation, in 15 cases (C, S, Si and H), rev-vdW-DF2 was off by a mean 0.29 eV (23% of their mean size), and by 56% in the changes between them, which missed our mark. The first figure is 25% in RPBE, 25% in BEEF-vdW and 30% in r²SCAN+rVV10. Those on a lattice site were off by 0.70 eV (50%) and 0.75 eV (79%), against measurements that we had marked beforehand as weak.", "For the barriers against measured ones, most of which are of diffusion in the bulk and were set beside the inner hop's, in 15 cases (C, H, N and O), rev-vdW-DF2 was off by a mean 0.24 eV (18% of their mean size), and by 34% in the changes between them, which missed our mark. The first figure is 17% in RPBE, 19% in BEEF-vdW and 19% in r²SCAN+rVV10.", "In random samples, the differences between a case's states and tops moved by a mean 0.01 eV (1% of their mean size) and at most 0.10 eV, in 174 cases, with two more k-points each way in rev-vdW-DF2. Lone atoms' formation energies then moved by a mean 0.01 eV (1% of their mean size) and at most 0.14 eV, in 171 cases. The Bader charges' grid wasn't tested.", "Our DFT code, a second code with its own datasets, differed on the energies between states and tops by a mean 0.02 eV (1% of their mean size) and at most 0.14 eV, in 122 cases, and in r²SCAN+rVV10 by a mean 0.02 eV (1% of their mean size) and at most 0.15 eV, in 122 cases. It didn't repeat the formation energies.", "On lattice sites, a larger slab moved those differences in rev-vdW-DF2 by a mean 0.11 eV (13% of their mean size) and at most 0.53 eV, in 18 cases, and the formation energies by a mean 0.09 eV (5% of their mean size) and at most 0.59 eV, in 20 cases.", "Between the atoms, a larger slab moved those differences in rev-vdW-DF2 by a mean 0.08 eV (4% of their mean size) and at most 0.37 eV, in 9 cases, and the formation energies by a mean 0.05 eV (4% of their mean size) and at most 0.20 eV, in 9 cases.", "With three times the starts, on the same potential, 1 of 119 states and 1 of 15 tops were new or over 0.05 eV lower."], "barriers": {"from the face to the shallow state": "None is given, as the shallow state fell when shaken.", "from the shallow state to the deep state": "None is given, as the shallow state fell when shaken."}, "doubts": ["Some of these results are doubtful; see the notes after them."], "notes_on_the_results": {"doubts": ["The clean slab may be a magnet, as its test with spin gave no usable energy."]}, "run_times": ["rev-vdW-DF2 single points on a crystal at several volumes in VASP (8 atoms): 525 s on 16 vCPUs (AMD EPYC).", "RPBE single points on a crystal at several volumes in VASP (8 atoms): 93 s on 16 vCPUs (AMD EPYC).", "BEEF-vdW single points on a crystal at several volumes in VASP (8 atoms): 598 s on 16 vCPUs (AMD EPYC).", "r²SCAN+rVV10 single points on a crystal at several volumes in VASP (8 atoms): 354 s on 16 vCPUs (AMD EPYC).", "a search with the learned potential PET-MAD, 6 runs (80 to 81 atoms): 6 to 4,884 s each on 16 vCPUs (AMD EPYC, Intel Xeon).", "rev-vdW-DF2 relaxation of a slab in VASP, with the learned potential PET-MAD choosing the steps, 18 runs (80 to 81 atoms): 560 to 3,231 s each on 16 vCPUs (AMD EPYC, Intel Xeon).", "rev-vdW-DF2 single point on a slab in VASP, with Bader's charges by critic2, 9 runs (80 to 81 atoms): 570 to 2,003 s each on 16 vCPUs (AMD EPYC, Intel Xeon).", "RPBE, BEEF-vdW and r²SCAN+rVV10 single points on a slab in VASP, 6 runs (80 to 81 atoms): 2,099 to 6,804 s each on 16 vCPUs (AMD EPYC, Intel Xeon).", "rev-vdW-DF2 test for spin in VASP (80 atoms): 7,568 s on 16 vCPUs (AMD EPYC).", "rev-vdW-DF2 test for spin, force constants of a guest, and single point without it in VASP, 6 runs (81 atoms): 2,427 to 8,875 s each on 16 vCPUs (AMD EPYC).", "rev-vdW-DF2 search for a saddle in VASP, with the learned potential PET-MAD choosing the steps, 8 runs (81 atoms): 1,370 to 3,989 s each on 16 vCPUs (AMD EPYC, Intel Xeon).", "rev-vdW-DF2 relaxations from a saddle's two sides in VASP, with the learned potential PET-MAD choosing the steps, 3 runs (81 atoms): 2,374 to 4,602 s each on 16 vCPUs (AMD EPYC, Intel Xeon).", "rev-vdW-DF2 band between two minima in VASP, with the learned potential PET-MAD choosing the steps (81 atoms): 8,914 s on 32 vCPUs (Intel Xeon).", "rev-vdW-DF2 relaxation of a molecule, and its single points in four functionals, in VASP, 2 runs (2 to 5 atoms): 132 to 153 s each on 16 vCPUs (AMD EPYC)."]}